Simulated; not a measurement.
{"formula": "ZrCu4Ag", "space_group": "F-43m", "property": "surface energy and work function", "of": {"face": "(1 0 0)", "termination": "half a plane of Ag, with 2 Cu at 0.87 Å beneath it as cut"}, "method": {"name": "r²SCAN on a slab", "program": "dft", "known_error": "In our r²SCAN tests, work functions were 0.2 eV too low on average and up to 0.7 (37 faces of 16 crystals), and five elements' mean surface energies within 21% of measurement; compounds' are untested."}, "notes": ["The surface stress is rough: in our test on one face of a metal, it went from 0.8 to 1.9 N/m with the mesh and the thickness.", "The cut leaves half of one plane on each side, and a face that ends in a whole plane can have very different values.", "The cut breaks 25.0 Cu–Ag (2.87 Å), 16.6 Cu–Cu (2.46 Å), 16.6 Zr–Cu (2.88 Å) and 8.3 Zr–Ag (3.00 Å) bonds per nm², for the two new faces together.", "The slab is bare and stoichiometric. A learned potential (PET-OMat) chose its cut and starting positions, from which r²SCAN relaxed it. A reconstruction may have been missed, and no other thickness was tried."], "values": {"surface_energy_J_per_m2": 1.76, "work_function_eV": 4.47, "tensile_surface_stress_averaged_over_directions_N_per_m": 1.7, "outer_atoms_move_out_from_slab_middle_A": {"Ag": -0.22}}, "structure": {"cell": {"a": 6.935}, "sites": [["Zr", "4a", 0, 0, 0], ["Cu", "16e", 0.6244, 0.6244, 0.6244], ["Ag", "4c", 0.25, 0.25, 0.25]], "relaxed_in": "r²SCAN", "starting_structure": "a calculated one from the Materials Project", "slab": {"atoms": 60, "thickness_A": 17.3, "surface_cell": {"a": 6.93, "b": 6.93, "gamma": 90.0}}}, "ground_state": {"method": "r²SCAN", "program": "dft", "energy_above_hull_meV_per_atom": 0, "magnetic_order": "none"}, "notes_on_the_results": {"notes": ["Another cut of this face gives 1.78 J/m², as the mean of its two sides."]}, "run_times": {"this_property": ["The learned potential PET-OMat, first guess at the structure, which DFT may not use (6 atoms): 7 s on 4 vCPUs (Intel Xeon).", "The learned potential PET-OMat, screening and relaxations of candidate slabs, 3 runs (at most 112 atoms): from 35 s (1 face) to 2.0 min (7 faces) on 16 vCPUs, summing to 3.5 min.", "r²SCAN relaxation in a fixed cell (24 atoms, 64 k-points, cell with vacuum, 5 steps): 4 s on one H100 GPU.", "r²SCAN relaxation in a fixed cell, 5 runs (cell with vacuum): from 19 s (24 atoms, 64 k-points, 4 steps) to 2.3 min (60 atoms, 36 k-points, 5 steps) on 16 vCPUs (AMD EPYC), summing to 5.8 min.", "r²SCAN single point, 4 runs (cell with vacuum): from 20 s (24 atoms, 144 k-points) to 77 s (30 atoms, 96 k-points) on 16 vCPUs (AMD EPYC), summing to 3.9 min.", "r²SCAN single point, 5 runs: from 50 s (24 atoms, 144 k-points, cell with vacuum) to 4.5 min (6 atoms, 2,592 k-points) on 4 vCPUs, summing to 11 min.", "r²SCAN single point (60 atoms, 64 k-points, cell with vacuum): 7 s on one H100 GPU.", "Together these used 4.3 vCPU-hours and 11 s of an H100.", "These runs were for 6 cuts of its faces together."]}}